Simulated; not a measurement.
{"formula": "Y8Si3SeS4", "space_group": "R-3m", "property": "electric field gradients and quadrupole couplings", "method": {"name": "r²SCAN", "program": "dft", "known_error": "In our tests on 74 crystals, 83 quadrupole couplings of various elements lay typically 10% from the measured ones, and within 25% four times in five, though small ones can be far off."}, "notes": ["The gradients are for atoms at rest. Vzz is the tensor's principal value of largest size. A coupling is the size of eQVzz/h, for the isotope's tabulated quadrupole moment Q (Stone, IAEA, INDC(NDS)-0833, 2021). A site's number counts its element's sites in the structure's order."], "caution": "Some of these results are doubtful; see the notes after them.", "values": {"sites": {"Y1": {"Vzz_1e21_V_per_m2": 1.04, "asymmetry": 0.0}, "Y2": {"Vzz_1e21_V_per_m2": 4.29, "asymmetry": 0.33}, "Si": {"Vzz_1e21_V_per_m2": 0.14, "asymmetry": 0.02}, "Se": {"Vzz_1e21_V_per_m2": 3.18, "asymmetry": 0.0}, "S1": {"Vzz_1e21_V_per_m2": -1.37, "asymmetry": 0.0, "Vzz_axis": "along c", "isotope": "33S", "quadrupole_coupling_size_MHz": 2.29, "highest_NQR_line_MHz": 1.15}, "S2": {"Vzz_1e21_V_per_m2": -1.76, "asymmetry": 0.19, "Vzz_axis": "at 32° to its shortest bond (to Y)", "isotope": "33S", "quadrupole_coupling_size_MHz": 2.96, "highest_NQR_line_MHz": 1.49}}}, "structure": {"cell": {"a": 8.076, "c": 19.724}, "sites": [["Y", "6c", 0, 0, 0.2488], ["Y", "18h", 0.1626, 0.8374, 0.0842], ["Si", "9d", 0.5, 0, 0.5], ["Se", "3b", 0, 0, 0.5], ["S", "3a", 0, 0, 0], ["S", "9e", 0.5, 0, 0]], "relaxed_in": "r²SCAN", "starting_structure": "a calculated one from the Alexandria database"}, "ground_state": {"method": "r²SCAN", "program": "dft", "energy_above_hull_meV_per_atom": 23, "magnetic_order": "none"}, "notes_on_the_results": {"notes": ["By Löwdin's projections, S1's p orbital along the axis of Vzz holds 1.59 electrons, and the two across it 1.59 each on average; S2's p orbital along the axis of Vzz holds 1.61 electrons, and the two across it 1.60 each on average. These counts move charge from anions to cations, so they compare only between sites with like neighbours, and to about 0.03 electron. In our tests an imbalance of under 0.2 electron followed the gradient poorly.", "At Y1, Y2, Si and Se, a coarser mesh of k-points may change the gradient by up to a quarter, or by 0.04 × 10²¹ V/m² where it is small."]}, "run_times": {"this_property": ["r²SCAN single point with electric field gradients (16 atoms, 8×8×8 k-mesh): 16 s on 16 vCPUs (AMD EPYC).", "r²SCAN single point with electric field gradients (16 atoms, 6×6×6 k-mesh): 25 s on 4 vCPUs (AMD EPYC).", "r²SCAN single point (16 atoms, 676 k-points): 27 s on 16 vCPUs (AMD EPYC).", "Together these used 13 vCPU-minutes."]}}